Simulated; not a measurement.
{"formula": "Y2NiRh4P3", "space_group": "P-4m2", "property": "magnetic ground state among collinear orders", "method": {"name": "r²SCAN", "program": "dft", "known_error": "On metals of V to Ni other than oxides and halides in our tests, it told rightly whether a magnet has a net moment or is an antiferromagnet in 82 of 96, made strong magnets' net moments 14% too large on average, and gave moments to 13 of 22 that have no magnetic order. Its competing phases and elements may have used any of our builds. Put on one zero, their energies agreed within 0.13 meV per atom in nine of ten, but about one magnetic run in fifty ended in another state."}, "notes": ["The moments are spins alone, and a site's is that within a sphere whose radius is about 0.4 of its atom's shortest bond.", "A label such as Rh2 counts that element's sites, in the structure's order.", "Moments that are too large can reverse the polarisation's sign, as they do in iron.", "In our tests r²SCAN made most magnetic metals' net moments too large, a few by over half. A weak moment can be several times too large, and even a large one may not be real."], "caution": "Some of these results are doubtful; see the notes after them.", "values": {"magnetic_order": "ferromagnetic", "kind_of_order_is_decided_in_this_method": false, "net_moment_μB_per_formula_unit": 0.63, "magnetisation_T": 0.047, "site_moments_μB": {"Ni": 0.51, "Rh2": -0.04, "Rh3": 0.12}, "spin_polarisation_at_fermi_level_percent": -33, "list_of_orders": [{"order": "parallel spins", "energy_meV_per_magnetic_atom": 0}, {"order": "spins opposed in none of the Ni–Ni pairs at 4.03 Å and all at 9.69 Å", "energy_meV_per_magnetic_atom": 2.1}, {"order": "spins opposed in 1/4 of the Ni–Ni pairs at 4.03 Å and none at 9.69 Å (0.4 μB on Ni)", "energy_meV_per_magnetic_atom": 10.6}, {"order": "spins opposed in half of the Ni–Ni pairs at 4.03 Å and none at 9.69 Å (0.2 μB on Ni)", "energy_meV_per_magnetic_atom": 16.8}]}, "structure": {"cell": {"a": 4.03, "c": 9.691}, "sites": [["Y", "2g", 0, 0.5, 0.2423], ["Ni", "1a", 0, 0, 0], ["Rh", "1c", 0.5, 0.5, 0.5], ["Rh", "1d", 0, 0, 0.5], ["Rh", "2g", 0, 0.5, 0.8714], ["P", "1b", 0.5, 0.5, 0], ["P", "2g", 0, 0.5, 0.6384]], "relaxed_in": "r²SCAN", "starting_structure": "a calculated one from the Alexandria database"}, "ground_state": {"method": "r²SCAN", "program": "dft", "energy_above_hull_meV_per_atom": 63}, "notes_on_the_results": {"notes": ["By their coarse meshes of k-points, the list's energies can be several meV off.", "The polarisation is averaged over about 0.1 eV, and is negative since it favours the minority spin.", "The magnetic order is undecided, since the lowest states are too close to rank with confidence. One of them has opposed spins and no net moment, and the values are for another.", "This is the lowest state found from eight collinear starts. The list's distances and energies, per Ni, are from rougher runs with fewer k-points, on the structure relaxed from parallel spins. With the full k-points, and relaxed only where that promised a gain, the best other state lies 1.5 meV per Ni higher. The list leaves out the state without moments, which lies at +17.9."]}}